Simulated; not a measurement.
{"formula": "AgZn2AlSe4", "space_group": "I-42m", "property": "point defect", "of": {"defect": "Se vacancy"}, "method": {"name": "HSE06 supercell at one k-point, with the atoms held where r²SCAN left them after a search in PBEsol, and corrected for its size", "program": "VASP 6.6.1, with our DFT code for the band gap and the permittivities, and pydefect 0.10.1 for the correction", "known_error": "Seven anion vacancies' levels were 0.5 eV from measured ones on average."}, "notes": ["Charges from +2 to −4 were calculated, in a supercell of 48 atoms whose images lie 10.8 Å apart. There, at one mean-value k-point, away from Γ, VASP relaxed 20 defect structures with PBEsol, and then, with r²SCAN, the best at each charge that the defect held. A relaxation stops, often at its first step in the second functional, once it is predicted to gain under 4 meV more in the first or 8 meV in the second, and that gain is counted. One that runs out of steps may have up to 50 meV left. The size correction (after Kumagai and Oba) uses a static permittivity of 9.0 to 9.3 by axis.", "Only the nearest neighbours are listed, so longer bonds may be left out.", "The remaining notes are on the crystal's structure and ground state.", "r²SCAN puts Cu's and Ag's filled d levels too high, so such a compound's gap is typically 0.6 to 1.1 eV too narrow, and can close."], "structure": {"cell": {"a": 5.813, "c": 11.202}, "sites": [["Ag", "2a", 0, 0, 0], ["Zn", "4d", 0, 0.5, 0.25], ["Al", "2b", 0, 0, 0.5], ["Se", "8i", 0.2328, 0.2328, 0.3714]], "relaxed_in": "r²SCAN", "starting_structure": "a calculated one, made by putting other elements into a structure from the Materials Project or the Crystallography Open Database and relaxing it with the learned potential PET-OMat"}, "values": {"host_band_gap_eV": 2.21, "stable_charges": [2, 0], "transition_levels": [{"charges": "+2/0", "above_valence_band_eV": 0.99, "below_conduction_band_eV": 1.22}]}, "ground_state": {"method": "r²SCAN", "program": "our DFT code", "energy_above_hull_meV_per_atom": 10, "magnetic_order": "none"}, "notes_on_the_results": {"notes": ["VASP then ran HSE06 on five of the defect's structures and on the perfect cell, with the atoms held. Those are the states that were stable in r²SCAN or might become so, and the hybrid hasn't tested any other charge. The valence-band top is the perfect cell's highest level, moved by r²SCAN's step from its k-point to the true top, and the gap of 2.2 eV is HSE06's by our DFT code.", "As the Fermi level rises through the gap, the defect's charge goes from +2 to 0. (+2/0) lies 0.99 eV above the valence-band top and 1.22 eV below the conduction-band bottom. It takes more than one electron at once (negative U), and there the charge +1 lies 0.88 eV higher. No negative state was found to be stable in the gap (though the crossing (0/−1) lies only 0.15 eV inside the conduction band).", "Counting from the valence-band top, the study from r²SCAN's energies, in the same gap, has (+2/0) at 0.82 eV.", "At a charge of +2, its nearest Al (at first 2.40 Å away) moves about 0.7 Å outwards, its 2 nearest Zn (at first 2.47 Å away) move about 0.7 Å outwards, and its nearest Ag (at first 2.63 Å away) moves about 0.5 Å outwards. At a charge of 0, one Ag atom nearby moves 1.6 Å towards the site, and then has 1 Al at 2.62 Å and 2 Zn at 2.80 Å."]}, "run_times": {"this_property": ["Our DFT code, r²SCAN single point (8 atoms, 75 k-points): 8 s on 4 vCPUs (Intel Xeon Platinum 8488C).", "Our DFT code, HSE06 single point with band energies (8 atoms, 75 k-points, bands at 3 k-points): 44 s on 16 vCPUs (Intel Xeon).", "Our DFT code, r²SCAN single point with band energies (8 atoms, 5×5×5 k-mesh, bands at 4 k-points): 10 s on 4 vCPUs (Intel Xeon).", "Our DFT code, r²SCAN DFPT Γ-point phonons, permittivity and Born charges with their ground state (8 atoms, 75 k-points, 7×7×7 k-mesh for the density and further k-points of its own for the field's response): 45 s on 16 vCPUs (AMD EPYC).", "pydefect, finite-size charge corrections, 27 runs: 2 to 3 s each on 4 vCPUs (AMD EPYC), summing to 57 s.", "Its runs, timed or not, include those on the perfect crystal, and the semilocal search for the defect's structures."]}}